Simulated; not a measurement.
{"formula": "SrPt3Ge2", "space_group": "P6/mmm", "property": "relaxed structure and formation energy", "method": {"name": "r²SCAN", "program": "our DFT code", "known_error": "On alloys and other crystals with few anions or none in our tests, it missed measured formation enthalpies by 0.05 eV per atom and volumes by 1.5% on average. Its competing phases and elements may have used any of our builds. Put on one zero, their energies agreed within 0.13 meV per atom in nine of ten, but about one magnetic run in fifty ended in another state."}, "notes": ["A learned potential took the relaxation's first steps, and DFT finished it. No distortion of lower symmetry was looked for, except any that an order of spins or orbitals brings, so the crystal may be unstable against one.", "The values with spin–orbit coupling rest on a further run, with no atom moved. All the others leave it out. In our tests on six compounds, our DFT code and VASP differed by 0.01 eV per atom on average in the coupling's effect on the formation energy.", "The hull is built from a list of measured and predicted phases of these elements, in the same method. Most of those were relaxed by a learned potential and then loosely by DFT, which in a few left the potential's cell as it was.", "In our tests the cohesive energies of 22 transition metals missed by 0.4 eV per atom on average, and a compound carries its elements' errors in proportion.", "The states at the Fermi level are averaged over about 0.1 eV.", "The formation energy is relative to fcc Sr (ferromagnetic in r²SCAN, unlike the real metal; the moments lower that metal by about 8 meV per Sr atom), fcc Pt and diamond Ge."], "structure": {"cell": {"a": 5.772, "c": 3.89}, "sites": [["Sr", "1a", 0, 0, 0], ["Pt", "3g", 0.5, 0, 0.5], ["Ge", "2c", "1/3", "2/3", 0]], "relaxed_in": "r²SCAN", "before_relaxation": {"source": "a calculated one from the Alexandria database", "space_group": "P6/mmm", "cell": {"a": 5.801, "c": 3.958}, "sites": [["Sr", "1a", 0, 0, 0], ["Pt", "3g", 0.5, 0, 0.5], ["Ge", "2c", "1/3", "2/3", 0]]}}, "values": {"formation_energy_eV_per_atom": -0.709, "energy_above_hull_meV_per_atom": 72, "cohesive_energy_eV_per_atom": 5.14, "band_gap_eV": 0.0, "states_at_fermi_level_per_eV_per_atom": 0.69, "unenhanced_sommerfeld_coefficient_mJ_per_K2_per_mol_of_atoms": 1.62, "density_g_per_cm3": 12.11, "volume_Å3_per_atom": 18.7, "magnetic_order": "none", "formation_energy_with_spin_orbit_eV_per_atom": -0.682, "band_gap_with_spin_orbit_eV": 0.0, "states_at_fermi_level_with_spin_orbit_per_eV_per_atom": 0.65, "dimensions_of_bonding": 3, "is_polar": false, "nearest_neighbours_Å": {"Pt–Ge": 2.56, "Sr–Ge": 3.33}, "neighbours": {"Sr": "6 Ge at 3.33 Å, 12 Pt at 3.48 Å and 2 Sr at 3.89 Å", "Pt": "4 Ge at 2.56 Å, 4 Pt at 2.89 Å and 4 Sr at 3.48 Å", "Ge": "6 Pt at 2.56 Å, 3 Ge at 3.33 Å and 3 Sr at 3.33 Å"}, "lowest_mixture_of_other_formulas": [{"formula": "SrPt2Ge2", "space_group": "P2_1/c", "share_of_atoms": 0.417, "formation_energy_eV_per_atom": -0.858, "structure_is_by_analogy": true}, {"formula": "SrPt5Ge3", "space_group": "Pnma", "share_of_atoms": 0.375, "formation_energy_eV_per_atom": -0.673, "structure_is_by_analogy": true}, {"formula": "SrPt3Ge", "space_group": "Cmcm", "share_of_atoms": 0.208, "formation_energy_eV_per_atom": -0.825, "structure_is_by_analogy": true}], "energy_above_that_mixture_meV_per_atom": 72}, "notes_on_the_results": {"notes": ["Another structure of this formula, one built by analogy with a form of SrNi₃Ge₂, in space group P6_3/mmc, lies 22 meV per atom below the crystal. That structure has a formation energy of −0.731 eV per atom and 19.4 Å³ per atom, and is listed with 12 atoms in its primitive cell. On its own mesh of k-points, that structure's gap is zero in r²SCAN.", "No lower state came from starting with parallel spins."]}, "run_times": {"relaxation_and_ground_state": ["The learned potential PET-MAD, first guess at the structure, which DFT may not use (6 atoms): 15 s on 4 vCPUs (AMD EPYC).", "Our DFT code, r²SCAN single point, 5 runs (6 atoms): from 7 s (324 k-points, light settings) to 12 s (1,053 k-points) on 4 vCPUs (AMD EPYC), summing to 46 s.", "Our DFT code, r²SCAN relaxation (6 atoms, 490 k-points, 5 steps): 16 s on 4 vCPUs (AMD EPYC).", "Our DFT code, r²SCAN relaxation (6 atoms, 1,053 k-points, 5 steps): 9 s on 16 vCPUs (AMD EPYC).", "Our DFT code, r²SCAN single point with band energies (6 atoms, 490 k-points, bands at 185 k-points): 15 s on 4 vCPUs (AMD EPYC).", "Our DFT code, r²SCAN single point with density of states (6 atoms, 200 k-points, 1,600-point k-mesh for the density of states): 13 s on 4 vCPUs (AMD EPYC).", "Our DFT code, r²SCAN+SOC single point with density of states (6 atoms, 200 k-points, 1,600-point k-mesh for the density of states): 14 s on 16 vCPUs (AMD EPYC).", "Together these used 13 vCPU-minutes."]}}